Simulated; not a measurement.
{"formula": "Y3Co2Ge4", "space_group": "C2/m", "property": "relaxed structure and formation energy", "method": {"name": "r²SCAN", "program": "dft", "known_error": "On magnetic metals in our tests, it missed measured formation enthalpies by 0.08 eV per atom and volumes by 2% on average. Its competing phases and elements may have used any of our builds. Put on one zero, their energies agreed within 0.13 meV per atom in nine of ten, but about one magnetic run in fifty ended in another state."}, "notes": ["A learned potential took the relaxation's first steps, and DFT finished it. No distortion of lower symmetry was looked for, except any that an order of spins or orbitals brings, so the crystal may be unstable against one.", "The hull is built from a list of measured and predicted phases of these elements, in the same method. Most of those were relaxed by a learned potential and then loosely by DFT, which in a few left the potential's cell as it was.", "In our tests the cohesive energies of 22 transition metals missed by 0.4 eV per atom on average, and a compound carries its elements' errors in proportion.", "The states at the Fermi level are averaged over about 0.1 eV.", "A label such as Y1 counts that element's sites, in the structure's order.", "A crystal with this formula and space group has been made, but this one began from another, predicted structure, and needn't have the same arrangement of atoms.", "The formation energy is relative to hcp Y (ferromagnetic in r²SCAN, unlike the real metal; the moments lower that metal by about 40 meV per Y atom), ferromagnetic fcc Co (lower in r²SCAN than its usual form) and diamond Ge.", "r²SCAN puts the magnetic metals Cr, Fe and Co too low in energy beside many of their compounds, so one that has been made can seem unstable, most of all where that element is among its competing phases. In our tests, the formation energies of CoSb, Co₂P, Zr₂Co, HfCo₂, FeGe, FeSi and Cr₃Si lay about 0.1 to 0.2 eV per atom above measured ones, but those of Pt's alloys with Cr or Fe (CrPt₃, FePt, FePt₃ and Fe₃Pt) lay about as far below.", "r²SCAN can give a metal moments that are too large, or that the real one lacks, and can choose the wrong order."], "structure": {"cell": {"a": 10.817, "b": 4.075, "c": 8.154, "beta": 101.52}, "sites": [["Y", "2a", 0, 0, 0], ["Y", "4i", 0.3383, 0, 0.3449], ["Co", "4i", 0.3937, 0, 0.7216], ["Ge", "4i", 0.06, 0, 0.377], ["Ge", "4i", 0.2824, 0, 0.926]], "relaxed_in": "r²SCAN", "before_relaxation": {"source": "a calculated one from the Alexandria database", "space_group": "C2/m", "cell": {"a": 10.735, "b": 4.122, "c": 8.178, "beta": 102.56}, "sites": [["Y", "2a", 0, 0, 0], ["Y", "4i", 0.3392, 0, 0.3428], ["Co", "4i", 0.3931, 0, 0.7187], ["Ge", "4i", 0.061, 0, 0.3774], ["Ge", "4i", 0.2815, 0, 0.926]]}}, "values": {"formation_energy_eV_per_atom": -0.659, "energy_above_hull_meV_per_atom": 84, "cohesive_energy_eV_per_atom": 4.81, "band_gap_eV": 0.0, "states_at_fermi_level_per_eV_per_atom": 0.36, "unenhanced_sommerfeld_coefficient_mJ_per_K2_per_mol_of_atoms": 0.85, "density_g_per_cm3": 6.37, "volume_Å3_per_atom": 19.57, "magnetic_order": "antiferromagnetic", "kind_of_order_is_decided_in_this_method": true, "net_moment_μB_per_formula_unit": 0.0, "dimensions_of_bonding": 3, "is_polar": false, "nearest_neighbours_Å": {"Co–Ge": 2.24, "Y–Co": 3.01, "Y–Ge": 3.01}, "neighbours": {"Y1": "8 Ge (2 at 3.01, 4 at 3.08 and 2 at 3.23 Å) and 4 Co at 3.10 Å", "Y2": "4 Co (1 at 3.01, 1 at 3.05 and 2 at 3.19 Å) and 8 Ge at 3.07 to 3.35 Å", "Co": "3 Ge (1 at 2.24 and 2 at 2.28 Å) and 6 Y at 3.01 to 3.19 Å", "Ge1": "2 Co at 2.28 Å (126° apart), 1 Ge at 2.60 Å and 6 Y at 3.01 to 3.12 Å", "Ge2": "1 Co at 2.24 Å, 2 Ge at 2.54 Å and 6 Y at 3.08 to 3.35 Å"}, "shortest_distances_of_other_pairs_Å": {"Y–Y": 3.89}, "lowest_mixture_of_other_formulas": [{"formula": "YCo2Ge2", "space_group": "I4/mmm", "share_of_atoms": 0.556, "formation_energy_eV_per_atom": -0.557, "structure_is_from": "the Materials Project"}, {"formula": "YGe", "space_group": "Cmcm", "share_of_atoms": 0.444, "formation_energy_eV_per_atom": -0.977, "structure_is_from": "the Materials Project"}], "energy_above_that_mixture_meV_per_atom": 84}, "notes_on_the_results": {"notes": ["Another structure of this formula, one from the Materials Project in space group C2/m too but with its atoms arranged differently, lies 63 meV per atom below the crystal. That structure has a formation energy of −0.723 eV per atom and 18.8 Å³ per atom, and is listed with 9 atoms in its primitive cell. On its own mesh of k-points, that structure's gap is zero in r²SCAN."]}, "run_times": {"relaxation_and_ground_state": ["The learned potential PET-OMat, first guess at the structure, which DFT may not use (9 atoms): 11 s on 4 vCPUs (AMD EPYC).", "r²SCAN single point, 2 runs (9 atoms): 19 s (200 k-points, light settings) and 23 s (60 k-points, spin-polarised) on 4 vCPUs (Intel Xeon).", "r²SCAN single point, 18 runs (spin-polarised): from 10 s (9 atoms, 200 k-points, light settings) to 57 s (18 atoms, 288 k-points) on 16 vCPUs (Intel Xeon), summing to 9.3 min.", "r²SCAN relaxation, 2 runs (spin-polarised): 16 s (9 atoms, 240 k-points, 6 steps) and 41 s (18 atoms, 108 k-points, 5 steps) on 16 vCPUs.", "r²SCAN single point with band energies (18 atoms, 288 k-points, bands at 182 k-points, spin-polarised): 1.8 min on 16 vCPUs (Intel Xeon).", "Together these used 3.3 vCPU-hours."]}}